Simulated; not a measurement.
{"formula": "ZnIn2Se2Te2", "space_group": "I-4", "property": "random alloy", "of": {"alloy": "ZnIn2(Se1-xTex)4", "x": 0.5}, "method": {"name": "r²SCAN+rVV10 on a special quasirandom cell of 84 atoms, at 0 K and without the entropy of mixing; the gap is HSE06's without spin–orbit coupling, self-consistent on one k-point, plus what a dense mesh adds in the end members, and with degenerate band edges averaged", "program": "The DFT code, and icet 4.0 for the arrangement", "known_error": "In our tests on 150 semiconductors to which it gave 1 to 4 eV, HSE06 missed the measured gap by 0.3 eV on average, and was up to about 1 eV too narrow in ionic ones; in 15 alloys, mostly of tetrahedral semiconductors, its bowing was 0.2 eV off on average."}, "notes": ["The distances are means over each shared site's 3 nearest atoms.", "The formation energy is relative to hcp Zn, fcc In, trigonal Te and trigonal Se."], "values": {"band_gap_eV": 1.66, "band_gap_with_spin_orbit_eV": 1.47, "gap_type": "direct", "valence_top_at": "Γ", "conduction_bottom_at": "Γ", "bowing_at_this_x_eV": 0.72, "end_members_gaps_in_this_structure_eV": {"ZnIn2Se4": 1.94, "ZnIn2Te4": 1.73}, "mixing_energy_meV_per_atom": 13.3, "interaction_parameter_eV_per_shared_site": 0.093, "formation_energy_eV_per_atom": -0.592, "density_g_per_cm3": 5.58, "volume_Å3_per_atom": 30.12, "volume_above_vegards_law_percent": 0.5, "mean_nearest_neighbour_distances_Å": {"Zn–Se": 2.48, "Zn–Te": 2.64, "In–Se": 2.62, "In–Te": 2.79}}, "structure": {"cell": {"a": 5.93, "c": 11.991}, "sites": [["Zn", "2a", 0, 0, 0], ["In", "2b", 0, 0, 0.5], ["In", "2c", 0, 0.5, 0.25], [{"Se": 0.5, "Te": 0.5}, "8g", 0.2152, 0.2631, 0.8687]], "relaxed_in": "r²SCAN+rVV10", "starting_structure": "one between the relaxed ZnIn2Se4 and ZnIn2Te4, both begun in the structure of ZnIn2Se4, which is a measured one from the Crystallography Open Database"}, "ground_state": {"method": "r²SCAN+rVV10", "program": "dft", "energy_above_hull_meV_per_atom": 13}, "notes_on_the_results": {"notes": ["The gap with spin–orbit coupling is HSE06's, less the 0.19 eV that the coupling takes from r²SCAN+rVV10's gap in this cell.", "The structure is the supercell's average, in ZnIn2Se4's symmetry, and the atoms lie up to 0.22 Å from its sites. A learned potential took the relaxation's first steps, and DFT finished it."]}, "run_times": {"this_property": ["r²SCAN+rVV10 single point, 2 runs (7 atoms): 13 s (4×4×4 k-mesh, spin-polarised) and 13 s (200 k-points) on 4 vCPUs (AMD EPYC).", "r²SCAN+rVV10 relaxation (7 atoms, 4×4×4 k-mesh, 5 steps): 15 s on 4 vCPUs (AMD EPYC).", "r²SCAN+rVV10 single point with band energies, 2 runs (7 atoms, 4×4×4 k-mesh): 7 s (bands at 3 k-points) and 15 s (bands at 62 k-points) on 4 vCPUs (AMD EPYC).", "The learned potential PET-MAD, first guess at the structure, which DFT may not use (7 atoms): 12 s on 4 vCPUs (AMD EPYC).", "r²SCAN+rVV10 single point, 4 runs (7 atoms): from 14 s (36 k-points, spin-polarised) to 17 s (96 k-points) on 4 vCPUs (AMD EPYC), summing to 61 s.", "r²SCAN+rVV10 relaxation (7 atoms, 36 k-points, 5 steps): 12 s on 4 vCPUs (AMD EPYC).", "r²SCAN+rVV10 relaxation (84 atoms, 2×2×2 k-mesh, 4 steps): 2.0 min on 16 vCPUs (AMD EPYC).", "r²SCAN+rVV10 single point with band energies, 4 runs (7 atoms): from 6 s (12 k-points, bands at 3 k-points) to 20 s (36 k-points, bands at 62 k-points) on 4 vCPUs (AMD EPYC), summing to 46 s.", "r²SCAN+rVV10 single point with band energies (84 atoms, 1 k-point, bands at 1 k-point): 24 s on 16 vCPUs (AMD EPYC).", "The learned potential PET-MAD, relaxations of the shaken end members, with the choice of their supercell (84 atoms): 41 s on 4 vCPUs (AMD EPYC).", "HSE06 single point with band energies, 4 runs (7 atoms, bands at 3 k-points): from 18 s (12 k-points) to 20 s (75 k-points) on 16 vCPUs (AMD EPYC), summing to 75 s.", "icet and the learned potential PET-MAD, search for a special quasirandom structure, and its relaxation to start DFT from (84 atoms): 59 s on 4 vCPUs (AMD EPYC).", "r²SCAN+rVV10+SOC single point with band energies, 2 runs (7 atoms, 12 k-points, bands at 3 k-points): 18 to 23 s each on 4 vCPUs (AMD EPYC).", "r²SCAN+rVV10+SOC single point with band energies (84 atoms, 1 k-point, bands at 1 k-point): 2.1 min on 16 vCPUs (AMD EPYC).", "HSE06 single point with unfolded bands (84 atoms, 1 k-point, bands at 1 k-point): 11 min on 32 vCPUs (AMD EPYC).", "Together these used 7.6 vCPU-hours.", "Its runs, timed or not, include those on its pure end members."]}}